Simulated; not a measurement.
{"formula": "Sr5(BO3)3F", "space_group": "Pnma", "property": "vacancy", "of": {"defect": "B vacancy", "site": ["B", "4c", 0.2179, 0.25, 0.6107], "charge": 0}, "method": {"name": "r²SCAN supercell, relaxed in a fixed cell", "program": "dft", "known_error": "In 25 pure metals the vacancy's energy was 0.3 eV from the measured one on average and up to 1.1 eV off, and five vacancies other than O's in compounds with a gap were 0.2 to 1.1 eV too low; no alloy or metallic compound was checked, and of magnetic compounds only two oxides, whose O vacancies were 0.3 and 0.9 eV too high."}, "notes": ["It is in a supercell of 144 atoms that repeats every 12.2 Å.", "In the compound the chemical potential of B is at most its element's, and wherever it is lower, the vacancy costs less by as much.", "Only the neutral defect was calculated, though in a crystal with a gap a charged one may cost less.", "An element's sites are numbered in the order in which the structure lists them.", "The remaining notes are on the crystal's structure and ground state.", "The gap in r²SCAN is typically 20 to 30% too narrow, by our tests."], "caution": "Some of these results are doubtful; see the notes after them.", "structure": {"cell": {"a": 7.23, "b": 14.07, "c": 9.818}, "sites": [["Sr", "4c", 0.2111, 0.25, 0.0195], ["Sr", "8d", 0.0288, 0.6126, 0.2532], ["Sr", "8d", 0.2483, 0.6199, 0.8741], ["B", "4c", 0.2179, 0.25, 0.6107], ["B", "8d", 0.1994, 0.0387, 0.0615], ["O", "4c", 0.0563, 0.25, 0.5373], ["O", "4c", 0.2153, 0.25, 0.7518], ["O", "4c", 0.3853, 0.25, 0.5447], ["O", "8d", 0.092, 0.0899, 0.1518], ["O", "8d", 0.219, 0.0449, 0.6041], ["O", "8d", 0.2231, 0.0694, 0.9286], ["F", "4c", 0.3656, 0.25, 0.2358]], "relaxed_in": "r²SCAN", "starting_structure": "a measured one from the Crystallography Open Database"}, "values": {"formation_energy_with_its_atom_put_in_its_element_eV": 9.09, "the_same_with_no_atom_moved_eV": 10.44, "element_as": "α-rhombohedral B (space group R-3m)", "change_of_net_moment_muB": 1.0}, "ground_state": {"method": "r²SCAN", "program": "dft", "energy_above_hull_meV_per_atom": 3, "magnetic_order": "none"}, "notes_on_the_results": {"notes": ["Of the sites that DFT relaxed, the cheapest is B1.", "Relaxing moves the nearest atoms: 3 O by between 0.52 Å inwards and 0.23 Å outwards. The distances that shorten by 0.4 Å or more, to under 3.6 Å, are 1 O–O from 2.38 to 1.46 Å and 2 O–Sr from 4.14 to 3.47 Å.", "The crystal's gap in r²SCAN is 4.88 eV, and the vacancy leaves 2.0 electrons in it, about 0.4 eV above the valence band, and 1.0 empty states in it, about 2.0 eV above the valence band. Further filled levels lie up to about 0.3 eV above the valence band.", "Many real oxides, nitrides and halides trap a hole on one or two anions beside a cation's vacancy, and a functional without exact exchange tends to spread it. So such a vacancy's empty levels may lie much deeper in the gap, and nothing here shows that it is a shallow acceptor.", "A learned potential (PET-OMat) gave DFT its first guesses. It also pushed the atoms around this vacancy to look for other minima, and the lowest that it reached in that way led DFT to the same energy as another starting structure. 12 further starting structures for DFT had a new bond between two of the vacancy's anions, or one anion moved into the empty site. One of the second kind gave the lowest form. Also relaxed: B1 from its first guess, 0.03 eV higher (its largest move is O's 0.70 Å, its shortest new contact is O–O at 1.46 Å and its highest filled level lies about 0.4 eV above the valence band); B1 from a starting structure with bonded anions, 0.09 eV higher (its largest move is O's 0.66 Å, its shortest new contact is O–O at 1.44 Å and its highest filled level lies about 0.5 eV above the valence band); B1 from a starting structure with bonded anions, 0.17 eV higher (its largest move is O's 0.70 Å, its shortest new contact is O–O at 1.45 Å and its highest filled level lies about 0.4 eV above the valence band); B2 from a pushed guess, 0.19 eV higher; B2 from a starting structure with an anion in the empty site, 0.31 eV higher; B2 from a starting structure with bonded anions, 0.42 eV higher; B2 from a starting structure with bonded anions, 0.48 eV higher; B2 from a starting structure with an anion in the empty site, 0.65 eV higher."]}, "run_times": {"this_property": ["Choice of a supercell: 1 s on 16 vCPUs (AMD EPYC).", "The learned potential PET-OMat, relaxations of a supercell with a vacancy (143 atoms, 2 defect positions): 2.7 min on 16 vCPUs (AMD EPYC).", "r²SCAN relaxation in a fixed cell, 35 runs (4 k-points): from 42 s (144 atoms, 6 steps) to 5.2 min (143 atoms, spin-polarised, 7 steps) on 16 vCPUs, summing to 78 min.", "r²SCAN single point, 41 runs: from 18 s (72 atoms, 16 k-points) to 3.6 min (143 atoms, 4 k-points, spin-polarised) on 16 vCPUs, summing to 63 min.", "r²SCAN single point (72 atoms, 8 k-points): 26 s on 4 vCPUs (Intel Xeon).", "Together these used 38 vCPU-hours.", "Its runs, timed or not, include those on the perfect crystal, but not any shared ones behind its element's energy."]}}